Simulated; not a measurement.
{"formula": "SrPdAl2", "space_group": "Cmcm", "property": "optical response and colour of a metal", "method": {"name": "r²SCAN", "program": "dft", "known_error": "In our tests on 21 metals, its reflectance near 633 nm missed the measured one by 4 percentage points in the median, but by 19 to 28 in copper, TiN and AuAl₂, and in an earlier test by 38 in VN."}, "notes": ["The spectrum is that of independent particles, without local fields or spin–orbit coupling. The free electrons' damping isn't calculated, but taken as 0.1 eV. The transitions between bands are smeared by 0.1 eV, and their lifetimes, which would smooth peaks and dips, are left out.", "A reflectance is a flat surface's at normal incidence, and the colour is that of its mirror reflection in daylight. They and ε are means over polarisations. The film is free-standing and has that mean ε, and the sunlight is AM1.5G. The sphere is far smaller than the wavelength, and a value for a range is a mean over photon energy.", "The lowest plasmon is taken as the first energy at which ε₁ rises through zero with an ε₂ under 2, or under 5 if that zero is sharp. The strongest peak of energy loss can lie far higher. Over 8 eV ε₁ often grazes zero, so the plasmon can be many eV wide, and another zero could have counted. Its energy hasn't been tested against measurement."], "structure": {"cell": {"a": 4.25, "b": 11.414, "c": 7.428}, "sites": [["Sr", "4c", 0, 0.0457, 0.25], ["Pd", "4c", 0, 0.7764, 0.25], ["Al", "8f", 0, 0.3179, 0.0619]], "relaxed_in": "r²SCAN", "starting_structure": "a calculated one from the Alexandria database"}, "values": {"unscreened_plasma_energy_of_free_electrons_eV": 4.53, "least_unscreened_plasma_energy_over_polarisations_eV": 3.59, "polarisation_of_plasmon_and_onset": "along c", "lowest_plasmon_eV": 12.34, "interband_onset_eV": null, "reflectance_percent": {"450 nm": 42, "550 nm": 43, "633 nm": 57, "650 nm": 59}, "permittivity_at_633_nm": {"ε1": -5.4, "ε2": 9.0}, "interband_ε2": {"0.5 eV": 45, "0.75 eV": 53, "1 eV": 28, "1.25 eV": 18, "1.5 eV": 14, "2 eV": 8.4, "3 eV": 8.6, "5 eV": 4.0}, "plasmonic_quality_−ε1/ε2_at_633_nm": 0.6, "colour_CIELAB": {"L*": 73, "a*": 10, "b*": 5, "C*": 11}, "sunlight_absorbed_by_an_opaque_piece_percent": 40, "daylight_through_a_10_nm_film_percent": 46, "width_of_hyperbolic_range_eV": 0.0, "absorption_of_a_small_sphere_in_water_um2_per_um3": {"400 to 700 nm": 27, "700 to 1350 nm": 6.6}, "mean_interband_ε2_from_800_to_2500_nm": 31}, "ground_state": {"method": "r²SCAN", "program": "dft", "energy_above_hull_meV_per_atom": 0, "magnetic_order": "none"}, "notes_on_the_results": {"notes": ["The free electrons' plasma energy is 4.53 eV (4.7 along a, 3.6 along b and 5.1 along c). The plasmon is given for light polarised along c, where the crystal conducts best. That polarisation's ε₁ first rises through zero at 2.35 eV, but with an ε₂ of 6.9 that is too damped to count as a plasmon. The lowest zero that is sharp, or has little loss, is the plasmon at 12.34 eV.", "Up to 8 eV, the mean ε₂ of the transitions between bands has local peaks of 54 at 0.7 eV and 9.9 at 3.5 eV. For light polarised along c, the ε₂ of the transitions between bands is already over 1 at 0.3 eV, the lowest energy that is looked at, so no onset is given. A clear window, in which it stays under 1 just above the plasmon, is looked for only where the plasmon lies under 5 eV.", "At 633 nm, depending on the polarisation, it reflects 59% along a, 53% along b and 60% along c, a contrast of 6 points by the unrounded values.", "The absorption of a small sphere of it in water has no strong, clear peak between 0.5 and 5 eV, but rises to 105 μm² per μm³ by 5 eV. The sphere's plasmon needs ε₁ near −3.5 and a small ε₂.", "From 4.93 eV to 6.54 eV, ε₁ is negative for one polarisation and positive for another, and that is the widest of several such stretches. But to count as hyperbolic it has to be larger in size than ε₂ in both, and no such range is 0.05 eV wide. Within that stretch it comes nearest at 5.68 eV, where ε is −1.9 + 4.1i along a, 1.1 + 3.9i along b and −1.4 + 3.2i along c."]}, "run_times": {"this_property": ["r²SCAN single point with independent-particle optics (8 atoms, 320 k-points, 72 empty bands): 25 min on 4 vCPUs (AMD EPYC)."]}}